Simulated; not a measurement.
{"formula": "Fe5O3F7", "space_group": "C2", "property": "relaxed structure and formation energy", "method": {"name": "r²SCAN+U (U = 2.5 eV on Fe)", "program": "dft", "known_error": "On oxides and halides with a U in our tests, it missed measured formation enthalpies by 0.03 eV per atom and volumes by 1% on average. Its competing phases and elements may have used any of our builds. Put on one zero, their energies agreed within 0.13 meV per atom in nine of ten, but about one magnetic run in fifty ended in another state."}, "notes": ["A learned potential took the relaxation's first steps, and DFT finished it. No distortion of lower symmetry was looked for, except any that an order of spins or orbitals brings, so the crystal may be unstable against one.", "The hull is built from a list of measured and predicted phases of these elements, in the same method. Most of those were relaxed by a learned potential and then loosely by DFT, which in a few left the potential's cell as it was.", "The energies of the metals with a U, and of O₂, F₂ and Cl₂, each have a shift that is fitted to measured formation enthalpies.", "In our tests on fluorides of Cr and Co, the method favoured the metal's higher valence by about 0.2 eV per metal atom, which bears on the energy above the hull.", "A label such as Fe1 counts that element's sites, in the structure's order.", "The formation energy is relative to Fe's fitted energy, O₂'s fitted energy and F₂'s fitted energy.", "In our tests on five chlorides and bromides, the gap in r²SCAN with a U was up to 1.5 eV too narrow. We have tested no fluoride, whose gap may be several eV too narrow.", "r²SCAN+U can choose the wrong magnetic order, or give one to a crystal that really has none."], "caution": "Some of these results are doubtful; see the notes after them.", "values": {"formation_energy_eV_per_atom": -2.25, "energy_above_hull_meV_per_atom": 36, "band_gap_eV": 1.01, "gap_is_direct": false, "least_direct_gap_eV": 1.26, "density_g_per_cm3": 4.43, "volume_Å3_per_atom": 11.49, "magnetic_order": "ferrimagnetic", "kind_of_order_is_decided_in_this_method": false, "net_moment_μB_per_formula_unit": 3.0, "dimensions_of_bonding": 3, "is_polar": true, "nearest_neighbours_Å": {"Fe–O": 1.84, "Fe–F": 1.97}, "neighbours": {"Fe1": "2 O at 1.93 Å and 4 F (2 at 1.97 and 2 at 2.09 Å) [FeO₂F₄ octahedron, angles 81 to 99°]", "Fe2, Fe4, Fe5 and Fe6": "2 O at 1.84 to 2.03 Å and 4 F at 1.98 to 2.20 Å [FeO₂F₄ octahedron, uneven bonds, angles 77 to 112°]", "Fe3": "1 O at 1.97 Å and 5 F (1 at 2.04, 2 at 2.11 and 2 at 2.13 Å) [FeOF₅ octahedron, angles 79 to 100°]", "O1, O2 and O3": "3 Fe at 1.84 to 2.03 Å", "F1, F2, F5, F7 and F8": "3 Fe at 1.97 to 2.13 Å", "F3 and F4": "3 Fe at 2.04 to 2.20 Å", "F6": "3 Fe (1 at 2.06, 1 at 2.09 and 1 at 2.18 Å)"}, "shortest_distances_of_other_pairs_Å": {"Fe–Fe": 3.0}, "lowest_mixture_of_other_formulas": [{"formula": "FeF2", "space_group": "P4_2/mnm", "share_of_atoms": 0.4, "formation_energy_eV_per_atom": -2.537, "structure_is_from": "the Materials Project"}, {"formula": "Fe2O3", "space_group": "R-3c", "share_of_atoms": 0.333, "formation_energy_eV_per_atom": -1.703, "structure_is_from": "the Materials Project"}, {"formula": "FeF3", "space_group": "R-3c", "share_of_atoms": 0.267, "formation_energy_eV_per_atom": -2.638, "structure_is_from": "the Materials Project"}], "energy_above_that_mixture_meV_per_atom": 36}, "structure": {"cell": {"a": 6.713, "b": 6.588, "c": 15.586, "beta": 90.16}, "sites": [["Fe", "2a", 0, 0, 0], ["Fe", "2b", 0, 0.4805, 0.5], ["Fe", "4c", 0.0016, 0.0227, 0.6015], ["Fe", "4c", 0.0021, 0.481, 0.2992], ["Fe", "4c", 0.0093, 0.0284, 0.1923], ["Fe", "4c", 0.0333, 0.4997, 0.895], ["O", "4c", 0.0006, 0.3223, 0.4], ["O", "4c", 0.0024, 0.3062, 0.7941], ["O", "4c", 0.1791, 1.0021, 0.0968], ["F", "2a", 0, 0.2997, 0], ["F", "2a", 0, 0.7003, 0], ["F", "4c", -0.0002, 0.7127, 0.4006], ["F", "4c", 0.0056, 0.7168, 0.7888], ["F", "4c", 0.2014, 0.0107, 0.7075], ["F", "4c", 0.2083, 0.0042, 0.9009], ["F", "4c", 0.2014, 0.0096, 0.294], ["F", "4c", 0.2078, 0.0176, 0.4998]], "relaxed_in": "r²SCAN+U (U = 2.5 eV on Fe)", "before_relaxation": {"source": "a calculated one from the Materials Project", "space_group": "C2", "cell": {"a": 6.891, "b": 6.729, "c": 15.715, "beta": 90.11}, "sites": [["Fe", "2a", 0, 0, 0], ["Fe", "2b", 0, 0.4779, 0.5], ["Fe", "4c", 0.0007, 0.0141, 0.6016], ["Fe", "4c", 0.0038, 0.4783, 0.2997], ["Fe", "4c", 0.0107, 0.0218, 0.1924], ["Fe", "4c", 0.0265, 0.4953, 0.8953], ["O", "4c", 0.0011, 0.3158, 0.4], ["O", "4c", 0.0028, 0.3045, 0.7949], ["O", "4c", 0.1749, 0.9985, 0.0963], ["F", "2a", 0, 0.2965, 0], ["F", "2a", 0, 0.6956, 0], ["F", "4c", 0.0007, 0.6976, 0.4005], ["F", "4c", 0.0035, 0.7114, 0.7897], ["F", "4c", 0.1988, 0.0035, 0.7057], ["F", "4c", 0.2013, 0.0031, 0.9007], ["F", "4c", 0.2013, 0.0044, 0.2951], ["F", "4c", 0.2058, 0.0043, 0.4998]]}}, "notes_on_the_results": {"notes": ["Through their 2 O and 4 F, Fe1, Fe2 and Fe4 to Fe6 each share edges with 2 Fe, and corners with 8 Fe (Fe–O/F–Fe 122 to 146°). Through its 1 O and 5 F, Fe3 shares edges with 2 Fe, and corners with 8 Fe (Fe–O/F–Fe 123 to 135°).", "No other structure of this formula was found to lie lower.", "The magnetic order is undecided, since the lowest states are too close to rank with confidence.", "The gap depends on the order: in r²SCAN+U and on the same k-points, another state, with opposed spins and no net moment, has a gap that is 0.06 eV narrower.", "Occupations of the d shells' natural orbitals, out of 1 for each spin, with U = 2.5 eV on Fe: Fe1, majority 1.00 × 2, 0.99 × 3 and minority 0.28, 0.15 × 2, 0.09, 0.06; Fe2, majority 0.99 × 5 and minority 0.25, 0.21, 0.13, 0.11, 0.09; Fe3, majority 1.00 × 3, 0.99 × 2 and minority 0.99, 0.11, 0.06, 0.04, 0.03; Fe4, majority 0.99 × 5 and minority 0.27, 0.19, 0.12, 0.10, 0.09. Other sites are left out.", "The electrons with a U may settle in several states, and this is the lowest that a search found in this cell.", "The band gap runs from the top of the valence bands at the zone-boundary point k = (1, 0, 0) in the minority spin to the bottom of the conduction bands at Γ in the other. The least direct gap within one spin lies at a point near k = (0.61, 0, −0.03). Here k is in the reciprocal axes of the conventional cell."]}, "run_times": {"relaxation_and_ground_state": ["The learned potential PET-OMat, first guess at the structure, which DFT may not use (30 atoms): 8 s on 4 vCPUs (Intel Xeon).", "r²SCAN+U single point, 95 runs (spin-polarised): from 11 s (30 atoms, 32 k-points, light settings) to 83 s (30 atoms, 120 k-points) on 16 vCPUs, summing to 37 min.", "r²SCAN+U single point, 3 runs (30 atoms, light settings): from 13 s (32 k-points) to 18 s (16 k-points, spin-polarised) on 4 vCPUs (AMD EPYC), summing to 47 s.", "r²SCAN+U search for the lowest filling of the orbitals, 2 runs (30 atoms, 9 k-points, spin-polarised, light settings): 34 s to 9.5 min each on 4 vCPUs (AMD EPYC).", "r²SCAN+U relaxation, 4 runs (30 atoms, spin-polarised): from 32 s (32 k-points, 7 steps) to 3.9 min (50 k-points, 7 steps) on 16 vCPUs, summing to 8.5 min.", "r²SCAN+U single point with band energies, 2 runs (30 atoms, 120 k-points, spin-polarised): 49 s (bands at 62 k-points) and 50 s (bands at 74 k-points) on 16 vCPUs (AMD EPYC).", "Together these used 13 vCPU-hours."]}}